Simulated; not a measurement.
{"formula": "KLiUS3", "space_group": "Cmcm", "property": "magnetic ordering temperature, exchange couplings and magnons", "method": {"name": "r²SCAN fit to collinear orders' energies, with a classical Monte Carlo", "program": "The DFT code and UppASD 6.0.2", "known_error": "Our tests had too few crystals with such spins to give its error."}, "notes": ["These values belong to the calculated collinear order, which may well not be the real one, and another order would have others.", "The couplings are from the energies of collinear orders, with the relaxed crystal held. 12 runs were made, in cells of up to 24 atoms. The k-meshes have 32 to 80 points. The order's distortion, which is averaged out of the structure, is left out of these runs too. It lowers the calculated order, so the model can understate that order's stability and its ordering temperature.", "The Curie–Weiss temperature is much rougher than an ordering temperature, and can have the wrong sign where couplings compete.", "With the same couplings, quantum spins S would have mean-field and Curie–Weiss temperatures (S + 1)/S times as large as these classical ones.", "The remaining notes are on the crystal's structure and ground state.", "A partly filled 5f shell has several states in r²SCAN, and a calculation can end in one that is up to 0.1 eV per atom above the lowest, with another gap and another ranking of the magnetic orders.", "The ground state's moments on uranium are the spins alone, without the orbital moments that spin–orbit coupling brings. The real moments on uranium, and their order, may be quite different, or they may vanish.", "r²SCAN puts the filled 5f levels of uranium too high and the empty ones too low, so the real gap may be much wider than r²SCAN's.", "With spin–orbit coupling a gap in r²SCAN is usually too narrow, so it needn't be nearer the real one than the gap without.", "r²SCAN can choose the wrong magnetic order, or give one to a crystal that really has none."], "caution": "Some of these results are doubtful; see the notes after them.", "values": {"neel_temperature_K": null}, "structure": {"cell": {"a": 4.12, "b": 13.668, "c": 10.552}, "sites": [["K", "4c", 0, 0.2603, 0.25], ["Li", "4c", 0, 0.5353, 0.25], ["U", "4a", 0, 0, 0], ["S", "4c", 0, 0.9435, 0.25], ["S", "8f", 0, 0.3771, 0.5553]], "relaxed_in": "r²SCAN", "starting_structure": "a calculated one from the Open Quantum Materials Database"}, "ground_state": {"method": "r²SCAN", "program": "dft", "energy_above_hull_meV_per_atom": 0, "magnetic_order": "antiferromagnetic"}, "notes_on_the_results": {"notes": ["Because of the f moments of U, none of the figures below is given as a value.", "They are fitted to E = −Σ J e·e over pairs of unit vectors, so a positive J favours parallel spins. There are 4 couplings, out to 7.1 Å, which take in those of longer bonds. The model lacks a coupling between spins two steps apart along a row of neighbours, at 8.2 Å, which no order in a merely doubled cell can show. The fit misses the energies by 0.04 meV per spin, where those energies span 22 meV per spin. The spins are U 2.0 μB, by the orders' net moments. Spin–orbit coupling is left out, and the functional describes the f moments of U badly, so what follows may be far from the truth. One of the orders lies 16 meV per spin below the calculated order.", "The chief couplings in meV, each with the first atom's number of such neighbours and how their spins lie: U–U +9.3 (2 at 4.12 Å, opposed), +1.3 (2 at 5.28 Å, parallel), −0.8 (4 at 6.69 Å, opposed), +0.02 (4 at 7.14 Å, half opposed).", "All of one atom's couplings add up to: U −12.7 meV. In such a sum each counts as positive where it favours this order. In the model, parallel spins lie 15 meV per spin below this order, with the structure held.", "Cooled in UppASD, the model ends in another collinear order, 16 meV per spin below this order. In that state the U–U pairs at 4.12 Å that are opposed in this order have a mean cosine of +1.00, and the U–U pairs at 5.28 Å that are parallel in this order have a mean cosine of −1.00.", "In a classical Monte Carlo (UppASD) the cooled state orders at 18 K, against 75 K in mean field. That state isn't the collinear order that was calculated. In one direction its order has next to no stiffness, since its layers or chains are hardly coupled or since couplings cancel, and a lone layer or chain of such spins never quite orders. So the Monte Carlo's figure is only an estimate: the temperature at which the order spreads across the finite sample that was simulated, or across one of its layers. Whether and where the real crystal orders would depend on its anisotropy and on quantum fluctuations, which are left out. The Curie–Weiss temperature is +69 K for these classical spins.", "The remaining notes are on the crystal's structure and ground state.", "In its magnetic order, a distortion shifts atoms by up to 0.01 Å, which is averaged out in the structure that is given."]}, "run_times": {"this_property": ["r²SCAN single point, 11 runs (spin-polarised): from 20 s (24 atoms, 40 k-points) to 77 s (24 atoms, 32 k-points) on 16 vCPUs, summing to 6.5 min.", "r²SCAN single point (12 atoms, 80 k-points, spin-polarised): 55 s on 4 vCPUs (Intel Xeon).", "UppASD, classical Heisenberg Monte Carlo temperature scan with the model's ground state (4 spins and 24 couplings per cell, supercells of some thousands of spins): 23 s on 16 vCPUs (Intel Xeon).", "Together these used 1.9 vCPU-hours."]}}